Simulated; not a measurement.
{"formula": "Ca3Cu3Al8", "space_group": "C2/m", "property": "orbital make-up of the electronic states", "method": {"name": "r²SCAN, with Löwdin's projections of the states", "program": "our DFT code", "known_error": "In our tests on 61 crystals, our DFT code and VASP agreed within 0.05 eV on a centre and 1 point on a share nine times in ten, but another choice of orbitals often changes a share by 10 to 60% of itself, and typically moves a centre by 0.1 eV, or by 0.3 for an early metal's d and 0.7 for a metal's p."}, "notes": ["Our DFT code projects the states on free atoms' orbitals, made orthogonal by Löwdin's method, and our own script averages over energy, so counts and shares are approximate.", "A shell's centre is the mean energy of the middle 80% of its filled states, over all its element's atoms, and its marks are the means around their 10% and 90% points. Its count includes its share of the bonds, so a formally empty shell has one too.", "Energies are from the Fermi level, and states are counted down to −12 eV, or −17 for Al 3p. A shell may have gaps between its marks, so its centre is a mean and needn't be a level. Weight in a distant band can pull a mark far out, and the centre too.", "Densities of states are of both spins, and are converged to about 5%, except beside narrow peaks and in dips. Those at the Fermi level are averaged over about 0.1 eV, so beside a steep edge they take in its tail.", "The rest of the states lies in shells that aren't named, such as most elements' outer s, or in no orbital, as between the atoms. Most metals' empty p shells aren't projected on, so their neighbours' counts and shares take in part of that weight.", "The empty d shell of Ca is projected on for the shares, and not for the counts.", "The d shell of Ca is wide enough to take in part of the neighbours' states, so its weight at the Fermi level can be too high."], "values": {"filled_shells": {"Cu 3d": {"electrons_per_atom": 9.7, "centre_eV": -3.54, "lower_mark_eV": -4.2, "upper_mark_eV": -2.8}, "Al 3p": {"electrons_per_atom": 2.5, "centre_eV": -2.97, "lower_mark_eV": -6.8, "upper_mark_eV": -0.6}}, "states_at_the_fermi_level_per_eV_per_atom": 0.32, "mean_states_per_eV_per_atom_in_ranges_from_the_fermi_level": {"−1.5 to 0 eV": 0.4, "−0.3 to 0 eV": 0.37, "0 to 0.3 eV": 0.29, "0 to 1.5 eV": 0.35}, "shares_at_the_fermi_level_percent": {"Al 3p": 52, "Ca 3d": 24, "Cu 3d": 6, "the rest": 18}, "states_at_the_fermi_level_per_eV_per_atom_of_its_element": {"Ca 3d": 0.36, "Cu 3d": 0.084, "Al 3p": 0.29}}, "structure": {"cell": {"a": 15.722, "b": 4.341, "c": 9.32, "beta": 126.1}, "sites": [["Ca", "2a", 0, 0, 0], ["Ca", "4i", 0.2874, 0, 0.2862], ["Cu", "2c", 0, 0, 0.5], ["Cu", "4i", 0.348, 0, 0.9955], ["Al", "4i", 0.1351, 0, 0.426], ["Al", "4i", 0.1466, 0, 0.8669], ["Al", "4i", 0.3451, 0, 0.7179], ["Al", "4i", 0.4955, 0, 0.3228]], "relaxed_in": "r²SCAN", "starting_structure": "a calculated one from the Alexandria database"}, "ground_state": {"method": "r²SCAN", "program": "our DFT code", "energy_above_hull_meV_per_atom": 87, "magnetic_order": "none"}, "notes_on_the_results": {"notes": ["Within 1.5 eV of the Fermi level the density of states, per eV and atom and averaged over about 0.1 eV, is highest (0.45) at −1.15 eV. Within 1.5 eV of the Fermi level it is lowest (0.26) at +0.35 eV."]}, "run_times": {"this_property": ["Our DFT code, r²SCAN single point with density of states, 2 runs (14 atoms, 9×9×9 k-mesh, 17×17×17 k-mesh for the density of states): 2.3 to 2.4 min each on 16 vCPUs (AMD EPYC).", "Of these, the runs added for the analysis of the shells (methods run: r²SCAN) used 37 vCPU-minutes.", "Of these, the runs added for the analysis of the Fermi level (methods run: r²SCAN) used 38 vCPU-minutes.", "A calculation may also rest on runs that weren't added for it."]}}